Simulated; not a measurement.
{"formula": "LaCoGa", "space_group": "Pnma", "property": "relaxed structure and formation energy", "method": {"name": "r²SCAN", "program": "dft", "known_error": "On magnetic metals in our tests, it missed measured formation enthalpies by 0.08 eV per atom and volumes by 2% on average. Its competing phases and elements may have used any of our builds. Put on one zero, their energies agreed within 0.13 meV per atom in nine of ten, but about one magnetic run in fifty ended in another state."}, "notes": ["A learned potential took the relaxation's first steps, and DFT finished it. No distortion of lower symmetry was looked for, except any that an order of spins or orbitals brings, so the crystal may be unstable against one.", "The hull is built from a list of measured and predicted phases of these elements, in the same method. Most of those were relaxed by a learned potential and then loosely by DFT, which in a few left the potential's cell as it was.", "In our tests the cohesive energies of 22 transition metals missed by 0.4 eV per atom on average, and a compound carries its elements' errors in proportion.", "The states at the Fermi level are averaged over about 0.1 eV.", "The formation energy is relative to double hcp La, ferromagnetic fcc Co (lower in r²SCAN than its usual form) and α-Ga.", "r²SCAN puts the magnetic metals Cr, Fe and Co too low in energy beside many of their compounds, so one that has been made can seem unstable, most of all where that element is among its competing phases. In our tests, the formation energies of CoSb, Co₂P, Zr₂Co, HfCo₂, FeGe, FeSi and Cr₃Si lay about 0.1 to 0.2 eV per atom above measured ones, but those of Pt's alloys with Cr or Fe (CrPt₃, FePt, FePt₃ and Fe₃Pt) lay about as far below.", "A non-collinear magnetic order, of which none was calculated, may be lower.", "r²SCAN can give a metal moments that are too large, or that the real one lacks, and can choose the wrong order."], "caution": "Some of these results are doubtful; see the notes after them.", "values": {"formation_energy_eV_per_atom": -0.371, "energy_above_hull_meV_per_atom": 89, "cohesive_energy_eV_per_atom": 4.2, "band_gap_eV": 0.0, "states_at_fermi_level_per_eV_per_atom": 0.59, "unenhanced_sommerfeld_coefficient_mJ_per_K2_per_mol_of_atoms": 1.4, "density_g_per_cm3": 7.38, "volume_Å3_per_atom": 20.07, "magnetic_order": "antiferromagnetic", "kind_of_order_is_decided_in_this_method": true, "net_moment_μB_per_formula_unit": 0.0, "dimensions_of_bonding": 3, "is_polar": false, "nearest_neighbours_Å": {"Co–Ga": 2.49, "La–Co": 2.95}, "neighbours": {"La": "4 Co (1 at 2.95, 2 at 2.98 and 1 at 3.00 Å), 6 Ga (1 at 3.16, 4 at 3.18 and 1 at 3.40 Å) and 4 La (2 at 3.42 and 2 at 3.95 Å) [2 more Co at 3.92 Å]", "Co": "4 Ga (1 at 2.49, 1 at 2.54 and 2 at 2.66 Å) and 4 La (1 at 2.95, 2 at 2.98 and 1 at 3.00 Å)", "Ga": "4 Co (1 at 2.49, 1 at 2.54 and 2 at 2.66 Å) and 6 La (1 at 3.16, 4 at 3.18 and 1 at 3.40 Å)"}, "shortest_distances_of_other_pairs_Å": {"Co–Co": 3.27, "Ga–Ga": 3.97}, "lowest_mixture_of_other_formulas": [{"formula": "LaGa", "space_group": "Cmcm", "share_of_atoms": 0.667, "formation_energy_eV_per_atom": -0.69, "structure_is_from": "the Materials Project"}, {"formula": "Co", "share_of_atoms": 0.333}], "energy_above_that_mixture_meV_per_atom": 89}, "structure": {"cell": {"a": 7.674, "b": 4.635, "c": 6.771}, "sites": [["La", "4c", 0.0384, 0.25, 0.181], ["Co", "4c", 0.3615, 0.25, 0.9326], ["Ga", "4c", 0.1826, 0.25, 0.6178]], "relaxed_in": "r²SCAN", "before_relaxation": {"source": "a calculated one from the Alexandria database", "space_group": "Pnma", "cell": {"a": 7.479, "b": 4.664, "c": 6.714}, "sites": [["La", "4c", 0.043, 0.25, 0.183], ["Co", "4c", 0.3576, 0.25, 0.9403], ["Ga", "4c", 0.1827, 0.25, 0.6222]]}}, "notes_on_the_results": {"notes": ["Another structure of this formula, one built by analogy with a form of CeCoGa, in space group C2/m, lies 32 meV per atom below the crystal. That structure has a formation energy of −0.403 eV per atom and 20.0 Å³ per atom, and is listed with 6 atoms in its primitive cell. On its own mesh of k-points, that structure's gap is zero in r²SCAN.", "In its magnetic order, a distortion shifts atoms by up to 0.01 Å, which is averaged out in the structure that is given."]}, "run_times": {"relaxation_and_ground_state": ["The learned potential PET-OMat, first guess at the structure, which DFT may not use (12 atoms): 8 s on 4 vCPUs (Intel Xeon).", "r²SCAN single point, 2 runs (12 atoms): 20 s (200 k-points, light settings) and 37 s (54 k-points, spin-polarised) on 4 vCPUs (Intel Xeon).", "r²SCAN single point, 21 runs (spin-polarised): from 8 s (12 atoms, 200 k-points, light settings) to 59 s (24 atoms, 192 k-points) on 16 vCPUs, summing to 8.2 min.", "r²SCAN relaxation, 3 runs (spin-polarised): from 27 s (24 atoms, 105 k-points, 5 steps) to 55 s (24 atoms, 80 k-points, 6 steps) on 16 vCPUs, summing to 2.3 min.", "r²SCAN single point with band energies (24 atoms, 192 k-points, bands at 160 k-points, spin-polarised): 3.6 min on 16 vCPUs (AMD EPYC).", "Together these used 3.8 vCPU-hours."]}}